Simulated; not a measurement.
{"formula": "SiC", "space_group": "P3m1", "property": "surface energy and band edges", "of": {"face": "(0 0 0 1)", "terminations": ["C, with Si at 0.62 Å beneath it as cut", "Si, with C at 0.63 Å beneath it as cut"], "pattern": "2 of 2 that end so"}, "method": {"name": "r²SCAN on a slab", "program": "dft"}, "notes": ["The cut breaks 12.2 Si–C (1.89 Å) bonds per nm², for the two new faces together.", "The slab's two sides differ, so its energy and stress are their means, and any pair of numbers is in the order of the terminations.", "The slab is bare and stoichiometric. A learned potential (PET-OMat) chose its cut.", "The remaining notes are on the crystal's structure and ground state.", "The gap in r²SCAN is typically 20 to 30% too narrow, by our tests."], "caution": "Some of these results are doubtful; see the notes after them.", "values": {"mean_surface_energy_J_per_m2": null, "ionisation_energy_eV": null, "electron_affinity_eV": null}, "structure": {"cell": {"a": 3.078, "c": 67.986}, "sites": [["Si", "1a", 0, 0, 0], ["Si", "1a", 0, 0, 0.0741], ["Si", "1a", 0, 0, 0.1482], ["Si", "1a", 0, 0, 0.2963], ["Si", "1a", 0, 0, 0.3704], ["Si", "1a", 0, 0, 0.5185], ["Si", "1a", 0, 0, 0.5926], ["Si", "1a", 0, 0, 0.7408], ["Si", "1a", 0, 0, 0.8519], ["Si", "1b", "1/3", "2/3", 0.0371], ["Si", "1b", "1/3", "2/3", 0.1852], ["Si", "1b", "1/3", "2/3", 0.2593], ["Si", "1b", "1/3", "2/3", 0.4074], ["Si", "1b", "1/3", "2/3", 0.4815], ["Si", "1b", "1/3", "2/3", 0.6296], ["Si", "1b", "1/3", "2/3", 0.7037], ["Si", "1b", "1/3", "2/3", 0.7778], ["Si", "1b", "1/3", "2/3", 0.926], ["Si", "1c", "2/3", "1/3", 0.1111], ["Si", "1c", "2/3", "1/3", 0.2222], ["Si", "1c", "2/3", "1/3", 0.3333], ["Si", "1c", "2/3", "1/3", 0.4445], ["Si", "1c", "2/3", "1/3", 0.5556], ["Si", "1c", "2/3", "1/3", 0.6667], ["Si", "1c", "2/3", "1/3", 0.8148], ["Si", "1c", "2/3", "1/3", 0.8889], ["Si", "1c", "2/3", "1/3", 0.963], ["C", "1a", 0, 0, 0.0278], ["C", "1a", 0, 0, 0.1019], ["C", "1a", 0, 0, 0.176], ["C", "1a", 0, 0, 0.3241], ["C", "1a", 0, 0, 0.3982], ["C", "1a", 0, 0, 0.5463], ["C", "1a", 0, 0, 0.6204], ["C", "1a", 0, 0, 0.7686], ["C", "1a", 0, 0, 0.8797], ["C", "1b", "1/3", "2/3", 0.0649], ["C", "1b", "1/3", "2/3", 0.213], ["C", "1b", "1/3", "2/3", 0.2871], ["C", "1b", "1/3", "2/3", 0.4352], ["C", "1b", "1/3", "2/3", 0.5093], ["C", "1b", "1/3", "2/3", 0.6574], ["C", "1b", "1/3", "2/3", 0.7315], ["C", "1b", "1/3", "2/3", 0.8056], ["C", "1b", "1/3", "2/3", 0.9538], ["C", "1c", "2/3", "1/3", 0.139], ["C", "1c", "2/3", "1/3", 0.2501], ["C", "1c", "2/3", "1/3", 0.3612], ["C", "1c", "2/3", "1/3", 0.4723], ["C", "1c", "2/3", "1/3", 0.5834], ["C", "1c", "2/3", "1/3", 0.6945], ["C", "1c", "2/3", "1/3", 0.8426], ["C", "1c", "2/3", "1/3", 0.9167], ["C", "1c", "2/3", "1/3", 0.9908]], "relaxed_in": "r²SCAN", "starting_structure": "a calculated one from the Materials Project", "slab": {"atoms": 108, "thickness_A": 136.0, "surface_cell": {"a": 3.08, "b": 3.08, "gamma": 120.0}}}, "ground_state": {"method": "r²SCAN", "program": "dft", "energy_above_hull_meV_per_atom": 0, "magnetic_order": "none"}, "notes_on_the_results": {"notes": ["As cut, the slab has an electric field inside, from a polar cut or from charge that passes between its sides, and it wasn't relaxed. Another termination of this face needn't have one. Such a field tilts a slab's levels, and makes its energy depend on its thickness. So its figures are unreliable, and none is given as a value."], "on_the_method": {"known_error": "None applies, since it gives no value."}}, "run_times": {"this_property": ["The learned potential PET-OMat, first guess at the structure, which DFT may not use (54 atoms): 16 s on 4 vCPUs (AMD EPYC).", "The learned potential PET-OMat, screening and relaxations of candidate slabs (at most 128 atoms, 1 face): 2.9 min on 16 vCPUs (AMD EPYC).", "r²SCAN single point, 6 runs: from 8 s (54 atoms, 49 k-points) to 3.4 min (108 atoms, 324 k-points, cell with vacuum) on 16 vCPUs (AMD EPYC), summing to 8.9 min.", "r²SCAN single point with band energies, 2 runs (54 atoms, bands at 1 k-point): 9 s (49 k-points) and 11 s (64 k-points) on 16 vCPUs (AMD EPYC).", "HSE06 single point with band energies (54 atoms, 64 k-points, bands at 1 k-point): 61 s on 32 vCPUs (AMD EPYC).", "Together these used 3.8 vCPU-hours.", "These runs were for 2 cuts of its faces together."]}}